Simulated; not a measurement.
{"material": "amorphous Si₇₂Y₂₈ oxynitride with 67% N", "family": "silicate glasses and oxynitrides", "design": {"base": "Si", "second": "Y", "second_percent": 28, "third": null, "third_percent": 0, "fourth": null, "fourth_percent": 0, "nitrogen": 67}, "nominal_atomic_percent": {"N": 39.0, "O": 19.21, "Si": 30.08, "Y": 11.7}, "method": "One cell of this glass, which learned potentials quenched from the melt and DFT then relaxed. One cell's values scatter about the glass's. Springs kept the hot anions from pairing. So fast a quench leaves more disorder than a real glass has, and the composition may really crystallise or unmix. VASP then calculated the cells in r²SCAN+rVV10 at one k-point, without spin. A cell counts as relaxed if no force is over 0.15 eV/Å. A learned potential proposes how the ions follow a strain or a field, and directions in which it slides are pinned. That can leave one cell's modulus a fifth too high. The moduli are Voigt's averages, an upper bound. Neighbours are counted within 1.32 times the cation's usual distance to its three nearest anions, and their means are over the cations. The mean bond length averages each kind of bond's median. The formation energy is from the elements' crystals and molecules, whose runs had their own cutoff and k-meshes, with no correction. The electrons' responses are plain r²SCAN's. The spectrum is of independent electrons on a finer mesh, with the empty bands raised by HSE06's shift. Tauc's line is fitted where α is 30,000 to 200,000 per cm, and no gap is given where it ends well below the cells' lowest transitions. The index is at 633 nm, from ε∞ in a finite field, with that spectrum's dispersion.", "check_against_measurements": {"summary": "Against measurements on dense films and bulk glasses of oxides and oxynitrides, this method's mean error, and its root-mean-square error in a change, were: density 1% low and 5% (45 cases); Young's modulus 18% low and 21% (29 cases); index 1% high and 3% (34 cases); dielectric constant κ 3% low and 37% (76 cases); Tauc gap 13% low and 23% (31 cases, and 1 with no value). Over amorphous materials of all sorts, they were 1% high and 2% for 50 bond lengths, and 1% high and 13% for 53 coordination numbers. No formation energy or thermal conductivity was compared.", "properties": {"density": {"bar": "met", "least_change_taken_as_resolved": "12%"}, "Young's modulus": {"bar": "missed, with an error in a change of 21% (23% among films), against a bar of 11% and 64% for predicting no change", "least_change_taken_as_resolved": "26%"}, "refractive index": {"bar": "missed, with an error in a change of 4.1% among films, against a bar of 3.5% and 19% for predicting no change", "least_change_taken_as_resolved": "7%"}, "dielectric constant κ": {"bar": "missed, with an error in a change of 37% (45% among films), against a bar of 15% and 90% for predicting no change", "least_change_taken_as_resolved": "45%"}, "Tauc gap": {"bar": "missed, with an error in a change of 23%, against a bar of 9% and 39% for predicting no change", "least_change_taken_as_resolved": "26%"}, "mean bond length": {"bar": "missed, with an error in a change of 2.7% among films, against a bar of 2% and 22% for predicting no change", "least_change_taken_as_resolved": "4%"}, "mean coordination number": {"bar": "missed, with an error in a change of 13% (15% among films), against a bar of 10% and 69% for predicting no change", "least_change_taken_as_resolved": "17%"}}}, "atoms_in_the_cell": {"N": 40, "O": 20, "Si": 31, "Y": 12}, "density_g_per_cm3": 3.57, "youngs_modulus_gpa": 151.624, "mean_coordination": 4.558, "mean_bond_length_angstrom": 1.959, "formation_energy_ev_per_atom": -1.922, "static_dielectric_constant": 10.234, "refractive_index": 1.989, "tauc_gap_ev": 4.323, "bulk_modulus_gpa": 106.81, "shear_modulus_gpa": 60.006, "electronic_dielectric_constant": 3.827, "hse06_gap_between_levels_at_gamma_ev": 3.863, "failures": [], "structure_from_the_learned_potential": {"cubic_cell_side_angstrom": 10.946, "positions_angstrom": {"N": [[7.707, 0.649, 1.881], [5.49, 2.266, 5.927], [8.275, 0.252, 4.396], [0.799, 7.629, 7.828], [9.904, 3.968, 6.033], [3.647, 8.186, 6.985], [2.941, 5.39, 1.185], [5.706, 0.287, 3.872], [6.019, 6.673, 8.21], [9.53, 5.241, 8.601], [10.833, 7.326, 2.273], [7.84, 0.973, 7.242], [1.417, 3.149, 4.935], [8.69, 3.613, 1.238], [4.083, 10.896, 6.228], [0.174, 6.359, 4.949], [9.283, 6.373, 0.293], [4.686, 6.863, 2.522], [3.275, 1.438, 4.1], [2.463, 6.8, 3.654], [3.136, 9.006, 1.796], [8.513, 6.029, 6.116], [4.315, 5.537, 6.49], [3.037, 6.468, 8.975], [8.461, 8.451, 4.925], [7.177, 3.913, 7.461], [10.655, 2.248, 10.614], [7.212, 2.868, 3.564], [6.788, 6.131, 4.053], [7.846, 0.47, 10.193], [3.637, 4.304, 3.799], [4.756, 4.13, 8.901], [8.013, 7.703, 9.679], [7.26, 7.792, 1.756], [9.994, 2.43, 3.532], [0.348, 10.674, 10.055], [10.557, 1.089, 5.617], [9.7, 9.931, 7.446], [7.217, 4.976, 10.05], [0.386, 4.747, 0.64]], "O": [[2.89, 0.439, 0.025], [6.396, 5.084, 1.642], [2.196, 4.375, 7.629], [6.645, 9.633, 8.283], [1.92, 1.022, 8.684], [9.285, 9.12, 0.613], [6.355, 2.711, 0.299], [3.975, 8.927, 4.403], [6.129, 7.834, 5.943], [5.871, 1.413, 8.543], [2.021, 2.929, 2.104], [0.802, 7.196, 10.605], [2.419, 3.347, 10.423], [1.732, 9.737, 5.751], [5.358, 8.329, 10.267], [10.425, 10.711, 2.916], [10.392, 1.657, 8.056], [5.287, 0.58, 0.477], [9.258, 4.916, 3.54], [2.586, 9.192, 9.321]], "Si": [[10.879, 6.48, 0.842], [8.554, 5.992, 9.751], [7.497, 7.098, 5.205], [9.577, 0.603, 7.059], [8.304, 7.805, 0.477], [10.715, 2.798, 5.092], [9.817, 0.779, 4.035], [6.568, 2.262, 7.199], [7.129, 0.256, 8.719], [6.432, 8.117, 9.129], [0.798, 6.843, 3.489], [2.594, 2.92, 3.667], [6.835, 1.04, 0.495], [3.581, 8.082, 3.08], [2.443, 7.881, 8.198], [4.698, 1.025, 5.034], [9.7, 5.405, 5.031], [4.981, 7.051, 6.866], [3.508, 5.617, 2.72], [7.134, 4.126, 0.576], [2.048, 10.64, 9.853], [3.365, 9.428, 5.835], [10.142, 3.587, 0.416], [6.213, 4.924, 8.651], [3.634, 5.089, 8.091], [2.025, 4.047, 0.856], [0.319, 1.311, 9.358], [8.691, 3.453, 3.018], [7.131, 1.136, 3.436], [6.387, 6.536, 2.479], [8.754, 4.66, 7.18]], "Y": [[0.874, 5.516, 9.036], [7.004, 10.017, 5.82], [10.309, 8.783, 9.328], [10.689, 8.57, 6.038], [2.24, 5.224, 5.554], [2.013, 1.042, 6.17], [3.886, 0.052, 2.094], [8.585, 9.296, 2.909], [3.562, 7.471, 0.144], [4.233, 2.169, 10.04], [5.768, 4.224, 4.802], [9.72, 0.369, 0.753]]}}, "structure_relaxed_by_dft": {"cubic_cell_side_angstrom": 10.944, "positions_angstrom": {"N": [[7.71, 0.659, 1.88], [5.483, 2.259, 5.924], [8.272, 0.257, 4.406], [0.786, 7.604, 7.821], [9.907, 3.974, 6.031], [3.631, 8.17, 6.971], [2.989, 5.357, 1.164], [5.71, 0.28, 3.869], [6.019, 6.666, 8.203], [9.535, 5.242, 8.596], [10.813, 7.346, 2.288], [7.846, 0.975, 7.247], [1.412, 3.163, 4.907], [8.682, 3.638, 1.246], [4.087, 10.887, 6.225], [0.179, 6.353, 4.95], [9.316, 6.388, 0.275], [4.688, 6.874, 2.518], [3.271, 1.439, 4.105], [2.46, 6.786, 3.631], [3.109, 9.004, 1.781], [8.508, 6.034, 6.122], [4.312, 5.525, 6.49], [3.031, 6.448, 8.962], [8.441, 8.461, 4.932], [7.177, 3.908, 7.455], [10.643, 2.268, 10.613], [7.207, 2.866, 3.569], [6.786, 6.128, 4.054], [7.84, 0.474, 10.194], [3.643, 4.301, 3.797], [4.761, 4.118, 8.897], [8.011, 7.703, 9.675], [7.284, 7.777, 1.76], [9.985, 2.436, 3.526], [0.346, 10.689, 10.054], [10.548, 1.101, 5.618], [9.725, 9.945, 7.473], [7.222, 4.975, 10.048], [0.401, 4.751, 0.694]], "O": [[2.889, 0.434, 0.016], [6.38, 5.078, 1.647], [2.194, 4.35, 7.621], [6.634, 9.628, 8.283], [1.926, 1.024, 8.669], [9.299, 9.123, 0.612], [6.346, 2.715, 0.299], [3.946, 8.934, 4.392], [6.109, 7.831, 5.937], [5.867, 1.407, 8.538], [2.05, 2.907, 2.085], [0.862, 7.189, 10.634], [2.389, 3.349, 10.388], [1.721, 9.74, 5.759], [5.344, 8.314, 10.263], [10.421, 10.708, 2.92], [10.395, 1.677, 8.056], [5.279, 0.59, 0.491], [9.251, 4.922, 3.549], [2.561, 9.177, 9.309]], "Si": [[10.9, 6.489, 0.86], [8.562, 5.991, 9.746], [7.487, 7.1, 5.208], [9.583, 0.614, 7.063], [8.318, 7.808, 0.47], [10.714, 2.806, 5.082], [9.81, 0.786, 4.037], [6.564, 2.255, 7.195], [7.13, 0.252, 8.719], [6.429, 8.107, 9.129], [0.792, 6.857, 3.494], [2.599, 2.919, 3.658], [6.831, 1.043, 0.498], [3.567, 8.084, 3.065], [2.432, 7.859, 8.189], [4.696, 1.017, 5.025], [9.695, 5.415, 5.035], [4.972, 7.043, 6.865], [3.522, 5.611, 2.707], [7.132, 4.128, 0.577], [2.041, 10.636, 9.842], [3.36, 9.426, 5.838], [10.145, 3.602, 0.439], [6.216, 4.918, 8.65], [3.634, 5.069, 8.086], [2.035, 4.037, 0.846], [0.324, 1.335, 9.362], [8.682, 3.461, 3.018], [7.131, 1.134, 3.435], [6.387, 6.535, 2.479], [8.756, 4.662, 7.18]], "Y": [[0.881, 5.48, 9.05], [6.973, 10.03, 5.816], [10.327, 8.765, 9.33], [10.686, 8.578, 6.05], [2.231, 5.224, 5.552], [2.021, 1.052, 6.167], [3.858, 0.053, 2.087], [8.592, 9.285, 2.911], [3.534, 7.462, 0.136], [4.234, 2.171, 10.04], [5.767, 4.222, 4.804], [9.723, 0.373, 0.761]]}}, "run_times": ["melt and quench on the learned potential PET-MAD-S 1.6 (with VASP's single points, to correct its pressure), 6 runs (100 to 103 atoms): 7,039 to 7,428 s each on 4 vCPUs (AMD EPYC).", "r²SCAN+rVV10 relaxation in VASP, 6 runs (100 to 103 atoms): 203 to 508 s each on 16 vCPUs (AMD EPYC, Intel Xeon).", "r²SCAN response to a field in VASP, 4 runs (100 to 103 atoms): 694 to 985 s each on 16 vCPUs (Intel Xeon).", "r²SCAN+rVV10 force constants in VASP, 4 runs (100 to 103 atoms): 513 to 642 s each on 16 vCPUs (AMD EPYC, Intel Xeon).", "r²SCAN+rVV10 elastic constants in VASP, 6 runs (100 to 103 atoms): 591 to 2,945 s each on 16 vCPUs (AMD EPYC, Intel Xeon).", "HSE06 levels in VASP, 4 runs (100 to 103 atoms): 147 to 211 s each on 16 vCPUs (AMD EPYC).", "r²SCAN optical spectrum in VASP, 4 runs (100 to 103 atoms): 528 to 714 s each on 16 vCPUs (AMD EPYC, Intel Xeon)."]}